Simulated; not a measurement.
{"formula": "Sr2ZrO4", "space_group": "Pbam", "property": "point defect", "of": {"defect": "O vacancy", "site": ["O", "4g", 0.2146, 0.0458, 0]}, "method": {"name": "DD-RSH-CAM supercell at one k-point, with the atoms held where r²SCAN left them after a search in PBEsol, and corrected for its size", "program": "VASP 6.6.1, with our DFT code for the band gap and the permittivities, and pydefect 0.10.1 for the correction", "known_error": "Seven anion vacancies' levels were 0.2 eV from measured ones on average."}, "notes": ["VASP then ran DD-RSH-CAM on three of the defect's structures and on the perfect cell, with the atoms held. Those are the states that were stable in r²SCAN or might become so, and the hybrid hasn't tested any other charge. The valence-band top is the perfect cell's highest level, moved by r²SCAN's step from its k-point to the true top, and the gap of 6.6 eV is DD-RSH-CAM's by our DFT code. DD-RSH-CAM's share of exact exchange falls from 100% at short range to 26% at long range, which is the inverse of the crystal's electronic permittivity, and is half way between at 0.3 Å. Where a band edge is made of d levels whose shell isn't full, DD-RSH-CAM's gap can be far too wide: by 1 to 3 eV in the monoxides from MnO to NiO (Liu et al., 2020, J. Phys.: Condens. Matter 32, 015502). In our tests it is 0.7 eV too wide in TiO₂, whose shell is empty, and in LiCoO₂, whose cobalt has no moment, it is 6.5 eV where HSE06 gives 4.2.", "The remaining notes are on the crystal's structure and ground state.", "The gap in r²SCAN is typically 20 to 30% too narrow, by our tests."], "caution": "Some of these results are doubtful; see the notes after them.", "structure": {"cell": {"a": 6.052, "b": 10.252, "c": 3.381}, "sites": [["Sr", "4g", 0.0669, 0.3204, 0], ["Zr", "2b", 0, 0, 0.5], ["O", "4g", 0.2146, 0.0458, 0], ["O", "4h", 0.1322, 0.8139, 0.5]], "relaxed_in": "r²SCAN", "starting_structure": "a calculated one from the Open Quantum Materials Database"}, "values": {"host_band_gap_eV": 6.55, "stable_charges": [2, 1, 0], "further_charges_may_be_stable": true, "transition_levels": [{"charges": "+2/+1", "above_valence_band_eV": 4.17, "below_conduction_band_eV": 2.38}, {"charges": "+1/0", "above_valence_band_eV": 5.13, "below_conduction_band_eV": 1.42}]}, "ground_state": {"method": "r²SCAN", "program": "our DFT code", "energy_above_hull_meV_per_atom": 30, "magnetic_order": "none"}, "notes_on_the_results": {"notes": ["Charges from +2 to 0 were calculated, in a supercell of 84 atoms whose images lie 11.8 Å apart. There, at one mean-value k-point, away from Γ, VASP relaxed six defect structures with PBEsol, and then, with r²SCAN, the best at each charge that the defect held. A relaxation stops, often at its first step in the second functional, once it is predicted to gain under 4 meV more in the first or 8 meV in the second, and that gain is counted. One that runs out of steps may have up to 50 meV left. The size correction (after Kumagai and Oba) uses a static permittivity of 12 to 50 by axis. Of two sites it is on the one that is lowest at a charge of +2, by 0.49 eV in PBEsol. Its other charges were started only there, and on another site its levels may differ.", "As the Fermi level rises through the gap, the defect's charge goes from +2 to +1, then 0. (+2/+1) lies 4.17 eV above the valence-band top and 2.38 eV below the conduction-band bottom. (+1/0) lies 5.13 eV above the valence-band top and 1.42 eV below the conduction-band bottom. No negative state was found to be stable in the gap.", "Counting from the valence-band top, the study from r²SCAN's energies, in HSE06's gap of 5.1 eV, has (+2/+1) at 3.15 eV; (+1/0) at 4.14 eV. That puts (+2/+1) 1.96 eV and (+1/0) 0.97 eV below HSE06's conduction-band bottom.", "At a charge of +2, its 2 nearest Zr (at first 2.18 Å away) move about 0.35 Å outwards, and its 2 nearest Sr (at first 2.54 to 2.66 Å away) move about 0.2 Å outwards. At a charge of +1, with one unpaired electron and 56% of the atoms' spin on two Zr and two Sr, its 2 nearest Zr (at first 2.18 Å away) move about 0.2 Å outwards, and its 2 nearest Sr (at first 2.54 to 2.66 Å away) move about 0.1 Å outwards. At a charge of 0, its 2 nearest Zr (at first 2.18 Å away) move about 0.15 Å outwards, and its 2 nearest Sr (at first 2.54 to 2.66 Å away) move about 0.05 Å outwards.", "No run was made at a negative charge, since the search stops where PBEsol shows no level of the defect's own for more electrons, so such a state isn't ruled out.", "The remaining notes are on the crystal's structure and ground state.", "Another structure of this formula, one built by analogy in space group P4_2/ncm, lies 15 meV per atom below the crystal."]}, "run_times": {"this_property": ["Our DFT code, r²SCAN DFPT permittivity and Born charges with their ground state (14 atoms, 48 k-points, further k-points of its own for the field's response): 9 s on 16 vCPUs (AMD EPYC).", "Our DFT code, RPA@r²SCAN dielectric matrix at one q-point with its ground state (14 atoms, 4 k-points, 875 empty bands, 150 eV screening cutoff): 21 s on 16 vCPUs (Intel Xeon).", "Our DFT code, DD-RSH-CAM single point (14 atoms, 30 k-points): 31 s on 16 vCPUs (Intel Xeon).", "Our DFT code, DD-RSH-CAM's screened stand-in single point with band energies (14 atoms, 30 k-points, bands at 3 k-points): 82 s on 16 vCPUs (Intel Xeon).", "Our DFT code, r²SCAN single point (14 atoms, 48 k-points): 11 s on 4 vCPUs (AMD EPYC).", "Our DFT code, HSE06 single point with band energies (14 atoms, 30 k-points, bands at 3 k-points): 43 s on 16 vCPUs (AMD EPYC).", "Our DFT code, r²SCAN single point with band energies (14 atoms, 135 k-points, bands at 4 k-points): 17 s on 4 vCPUs (AMD EPYC).", "Our DFT code, r²SCAN DFPT Γ-point phonons, permittivity and Born charges with their ground state (14 atoms, 48 k-points, further k-points of its own for the field's response): 21 s on 16 vCPUs (AMD EPYC).", "pydefect, finite-size charge corrections, 8 runs: 2 s each on 4 vCPUs, summing to 16 s.", "Its runs, timed or not, include those on the perfect crystal, and the semilocal search for the defect's structures."]}}